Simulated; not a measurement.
{"formula": "NaPb2LaI8", "space_group": "P2/m", "property": "relaxed structure and formation energy", "method": {"name": "r²SCAN+rVV10", "program": "dft"}, "notes": ["A learned potential took the relaxation's first steps, and DFT finished it. No distortion of lower symmetry was looked for, except any that an order of spins or orbitals brings, so the crystal may be unstable against one.", "The values with spin–orbit coupling rest on a further run, with no atom moved. All the others leave it out. In our tests on four compounds of Pb, formation energies lay 0.12 eV per atom below measured enthalpies on average without the coupling, and 0.03 below with it.", "The hull is built from a list of measured and predicted phases of these elements, in the same method. Most of those were relaxed by a learned potential and then loosely by DFT, which in a few left the potential's cell as it was.", "Without spin–orbit coupling, which lowers free atoms of Tl, Pb, Bi and Po, the cohesive energy is too high.", "A label such as I1 counts that element's sites, in the structure's order.", "The formation energy is relative to bcc Na, fcc Pb, double hcp La and solid I₂.", "Our list of phases has no other structure of this formula, so none was compared.", "Without spin–orbit coupling, the gap in r²SCAN+rVV10 of a halide of Tl or Pb is typically about 10% too narrow.", "With spin–orbit coupling a gap in r²SCAN+rVV10 is usually too narrow, so it needn't be nearer the real one than the gap without."], "structure": {"cell": {"a": 7.201, "b": 9.278, "c": 7.741, "beta": 90.47}, "sites": [["Na", "1a", 0, 0, 0], ["Pb", "2l", 0.5, 0.2393, 0.5], ["La", "1b", 0, 0.5, 0], ["I", "2m", 0.2439, 0, 0.6546], ["I", "2n", 0.2379, 0.5, 0.6558], ["I", "4o", 0.2531, 0.2499, 0.1495]], "relaxed_in": "r²SCAN+rVV10", "before_relaxation": {"source": "a calculated one from the Alexandria database", "space_group": "P2/m", "cell": {"a": 7.355, "b": 9.534, "c": 7.823, "beta": 90.66}, "sites": [["Na", "1a", 0, 0, 0], ["Pb", "2l", 0.5, 0.2408, 0.5], ["La", "1b", 0, 0.5, 0], ["I", "2m", 0.2574, 0, 0.6552], ["I", "2n", 0.246, 0.5, 0.6645], ["I", "4o", 0.242, 0.2538, 0.1551]]}}, "values": {"formation_energy_eV_per_atom": -1.146, "energy_above_hull_meV_per_atom": 56, "cohesive_energy_eV_per_atom": 3.08, "band_gap_eV": 2.86, "gap_is_direct": true, "least_direct_gap_eV": 2.86, "density_g_per_cm3": 5.11, "volume_Å3_per_atom": 43.1, "magnetic_order": "none", "formation_energy_with_spin_orbit_eV_per_atom": -1.095, "band_gap_with_spin_orbit_eV": 2.25, "least_direct_gap_with_spin_orbit_eV": 2.3, "dimensions_of_bonding": 3, "is_polar": false, "nearest_neighbours_Å": {"Pb–I": 3.13, "La–I": 3.16, "Na–I": 3.16}, "neighbours": {"Na": "6 I (4 at 3.16 and 2 at 3.21 Å) [NaI₆ octahedron, angles 86 to 94°]", "Pb": "6 I (2 at 3.13, 2 at 3.23 and 2 at 3.30 Å) [PbI₆ octahedron, angles 86 to 92°]", "La": "6 I (4 at 3.16 and 2 at 3.18 Å) [LaI₆ octahedron, angles 86 to 94°]", "I1": "2 Pb at 3.13 Å and 1 Na at 3.21 Å", "I2": "1 La at 3.18 Å and 2 Pb at 3.30 Å", "I3": "1 Na at 3.16 Å, 1 La at 3.16 Å and 1 Pb at 3.23 Å"}, "lowest_mixture_of_other_formulas": [{"formula": "PbI2", "space_group": "P6_3mc", "share_of_atoms": 0.5, "formation_energy_eV_per_atom": -0.732, "structure_is_from": "the Materials Project"}, {"formula": "LaI3", "space_group": "Cmcm", "share_of_atoms": 0.333, "formation_energy_eV_per_atom": -1.773, "structure_is_from": "the Materials Project"}, {"formula": "NaI", "space_group": "Fm-3m", "share_of_atoms": 0.167, "formation_energy_eV_per_atom": -1.472, "structure_is_from": "the Materials Project"}], "energy_above_that_mixture_meV_per_atom": 56}, "notes_on_the_results": {"notes": ["Through its 6 I, Na shares edges with 2 La, and corners with 8 Pb. Through its 6 I, Pb shares edges with 2 Pb, and corners with 4 Na and 4 La. Through its 6 I, La shares edges with 2 Na, and corners with 8 Pb.", "No moments survive from a start with parallel spins.", "The band gap is direct, at a point near k = (0.5, 0.39, 0). Here k is in the reciprocal axes of the conventional cell."], "on_the_method": {"known_error": "On compounds with a large volume per atom in our tests, it missed measured formation enthalpies by 0.06 eV per atom and volumes by 1.7% on average. Its competing phases and elements may have used any of our builds. Put on one zero, their energies agreed within 0.13 meV per atom in nine of ten, but about one magnetic run in fifty ended in another state."}}, "run_times": {"relaxation_and_ground_state": ["The learned potential PET-MAD, first guess at the structure, which DFT may not use (12 atoms): 13 s on 4 vCPUs (AMD EPYC).", "r²SCAN+rVV10 single point, 2 runs (12 atoms): 12 s (16 k-points) and 32 s (24 k-points, spin-polarised) on 4 vCPUs (Intel Xeon).", "r²SCAN+rVV10 relaxation, 2 runs (12 atoms): 11 s (24 k-points, 9 steps) and 18 s (72 k-points, 2 steps) on 16 vCPUs.", "r²SCAN+rVV10 single point with band energies, 2 runs (12 atoms, 24 k-points): 10 s (bands at 16 k-points) and 23 s (bands at 57 k-points) on 16 vCPUs (Intel Xeon).", "r²SCAN+rVV10 single point with band energies (12 atoms, 24 k-points, bands at 9 k-points): 20 s on 4 vCPUs (Intel Xeon).", "r²SCAN+rVV10+SOC single point with band energies, 2 runs (12 atoms, 16 k-points): 30 s (bands at 13 k-points) and 33 s (with a search for the band edges over many further k-points) on 16 vCPUs (Intel Xeon).", "Together these used 38 vCPU-minutes."]}}